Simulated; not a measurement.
{"material": "amorphous SiO₂/largely crystalline HfO₂ with an oxide layer of 75% P and 25% Ba", "family": "dipole layers between amorphous silica and largely crystalline hafnia", "design": {"dopant": "P", "codopant": "Ba", "share": 25}, "added_cations_1e14_per_cm2": {"Ba": 1.81, "P": 5.44}, "method": "Learned potentials made this structure. NEP89 quenched the two films, and PET-MAD relaxed them, and then, with every mass set to 25 u, melted the middle of the stack at 5000 K, held it at 3200 K for 4.5 ps, cooled it to 1400 K in 9 ps and then to 100 K, and relaxed it. r²SCAN at 500 eV (PAW, Γ point, dipole correction) then relaxed it for up to 12 steps, towards 0.12 eV/Å. Atoms tagged 0 stayed where the potentials put them, and those tagged 2 moved as one body. The undoped stacks' and crystalline oxides' values were calculated beforehand in the DFT code, with the same PAW files. A threshold shift is the vacuum step of a blank, which is the same stack with a layer of HfO₂, less this stack's. In trials with P alone, no chain of bonds joined the silica to the hafnia in 3 of 16 cells. The shift of such a cell is that of two separate faces with the oxide between them, and not of a bonded gate stack.", "check_against_measurements": "This method missed its check: for six elements, differences between mean shifts were 0.32 V off, where 0.25 was allowed and predicting no change gives 0.44. That supports a large change's direction, and not its size. The other quantities are unchecked. No measured shift was compared for Ba. No measured shift was compared for P.", "limits": "There is no silicon channel, gate metal or fixed charge, and the layer was put at the interface by hand. The potentials have no explicit long-range electrostatics. PET-MAD's energies favour large dipoles more than r²SCAN's do, so it probably exaggerates differences between layers. The slab's free faces can set its gap. The melt's height is fixed by an assumed volume for each oxide, which the added thickness mostly repeats.", "note": "This is one small glass. Its step scatters from glass to glass by 0.6 to 1.2 V, depending on the layer, so only the mean of many is a prediction. A state's shares are as the DFT code divides it among the atoms, and another division would give other shares.", "zero_of_the_shifts": "The blank only adds HfO₂ to HfO₂, which should shift nothing, yet its vacuum step lies 0.26 ± 0.05 V from that of the stack with no layer, for an unknown cause. So the zero of these shifts is unsure by about that much, and those from the blank were mostly more negative than the measured ones.", "threshold_shift_of_all_cells_V": {"mean": -0.817, "standard_error": 0.097, "cells": 127, "mean_from_the_stack_with_no_layer": -0.553}, "r2SCAN": {"vacuum_step_hafnia_less_silica_eV": 0.699, "slab_gap_eV": 3.264, "highest_filled_state_shares": {"Si": 0.0, "O": 0.94, "Hf": 0.05, "P": 0.0, "Ba": 0.0}, "lowest_empty_state_shares": {"Si": 0.25, "O": 0.73, "Hf": 0.01, "P": 0.0, "Ba": 0.01}, "threshold_shift_V": -2.551, "largest_force_left_eV_per_angstrom": 0.083, "dopants": {"Ba": {"effective_coordination_number": 4.54, "oxygen_bond_angstrom": 2.615, "share_of_its_oxygens_on_Si": 0.0, "share_of_its_oxygens_on_Hf": 0.43}, "P": {"effective_coordination_number": 3.93, "oxygen_bond_angstrom": 1.537, "share_of_its_oxygens_on_Si": 0.0, "share_of_its_oxygens_on_Hf": 0.73}}, "Si_O_Si_bridges": 48, "oxygens_on_one_Si": 0, "O_O_bonds": 0}, "structure_from_the_learned_potentials": {"cell_angstrom": [10.5, 10.5, 30.0], "elements": "Si Si Si O O O O O Si O O O O O O O O O Si O Si O O O Si O O O O O Si O Si O O Si Si O Si Si Si O O O Si O O O Si O O Si O Si Si O O O O O O O O Si O O O Si Si O Si Si Hf O O Hf Hf O Hf O O O O O O Hf O Hf O Hf Hf O O Hf Hf O O O O Hf O O Hf O O O O Hf Hf Hf O Hf O O O O O Hf O O O O O Hf O Hf Hf O Hf O O O Hf O Hf O O O O O Hf O O O O O O O P P O O P O Ba O O O P O P P O Ba O O O O O", "tags": "1010001100100101101101001010101101011000111101100110110100011001010110001221222122211212222212121222111211211122111121211121212211112222212111211111111111111111111111111", "positions_angstrom": [[4.961, 8.112, 11.261], [5.356, 6.507, 5.794], [5.492, 1.665, 9.143], [4.18, 5.397, 5.633], [1.628, 4.806, 5.562], [1.114, 8.47, 7.728], [4.576, 2.445, 10.245], [4.775, 3.93, 12.384], [8.049, 5.33, 6.006], [6.78, 2.412, 8.459], [8.257, 3.777, 15.124], [6.089, 2.103, 5.942], [2.906, 4.525, 7.857], [2.858, 2.076, 12.386], [0.042, 10.028, 5.93], [8.753, 3.139, 11.514], [5.0, 6.674, 12.047], [6.75, 5.894, 5.201], [2.947, 5.591, 9.065], [5.899, 9.238, 11.972], [1.043, 8.726, 6.136], [5.489, 7.958, 9.733], [2.514, 9.02, 5.577], [9.442, 9.755, 8.262], [0.387, 1.779, 9.406], [4.476, 9.098, 7.48], [3.392, 8.54, 11.131], [7.927, 3.803, 6.514], [1.808, 10.117, 12.38], [8.487, 1.21, 6.711], [9.705, 4.17, 10.677], [1.672, 1.256, 10.249], [0.017, 8.71, 8.886], [10.492, 5.065, 11.81], [3.513, 2.834, 5.92], [1.624, 1.136, 11.871], [9.154, 1.556, 11.595], [0.571, 7.324, 5.476], [4.574, 1.642, 6.294], [4.758, 7.742, 8.314], [4.392, 2.431, 11.863], [9.573, 1.098, 10.106], [6.148, 0.452, 10.025], [5.42, 1.315, 12.439], [0.358, 5.767, 5.915], [0.287, 3.351, 9.773], [0.881, 9.174, 10.164], [5.62, 6.753, 7.377], [9.351, 6.058, 8.44], [1.6, 5.829, 9.953], [8.877, 5.031, 9.604], [4.083, 9.208, 5.9], [4.08, 5.148, 10.143], [1.336, 5.946, 11.555], [9.804, 0.37, 7.134], [9.674, 7.4, 9.272], [4.896, 7.964, 5.175], [0.142, 5.61, 7.535], [4.504, 1.344, 7.898], [7.92, 0.623, 12.075], [2.639, 5.373, 12.337], [0.369, 1.413, 7.838], [4.37, 0.25, 5.476], [4.171, 5.305, 11.758], [9.456, 5.36, 5.179], [1.15, 7.47, 12.062], [3.315, 7.041, 8.481], [1.82, 8.805, 11.43], [6.371, 0.255, 11.63], [8.207, 6.273, 7.326], [3.06, 4.377, 6.234], [7.349, 2.369, 6.923], [6.534, 7.656, 19.45], [9.875, 5.194, 24.769], [6.378, 8.001, 24.824], [8.259, 10.297, 20.678], [1.128, 9.152, 24.393], [9.877, 10.444, 24.77], [8.126, 3.902, 24.398], [1.728, 3.037, 19.427], [1.127, 7.682, 23.003], [1.125, 5.158, 22.811], [2.875, 5.194, 24.764], [9.841, 3.771, 20.708], [10.019, 6.266, 21.135], [2.877, 1.319, 23.294], [7.216, 3.272, 17.938], [8.129, 9.151, 24.398], [6.374, 2.752, 24.825], [6.376, 1.315, 23.3], [1.126, 3.902, 24.392], [8.124, 2.431, 23.011], [8.214, 8.816, 19.21], [2.877, 6.568, 23.294], [8.27, 4.905, 20.762], [4.635, 10.408, 22.812], [6.452, 9.09, 20.957], [2.878, 8.004, 24.82], [4.632, 5.159, 22.813], [4.627, 3.902, 24.395], [3.163, 3.648, 21.194], [6.492, 3.889, 20.774], [2.874, 8.768, 18.238], [8.127, 7.681, 23.008], [0.664, 5.564, 18.812], [2.433, 4.446, 17.191], [8.126, 5.155, 22.814], [4.228, 5.503, 17.42], [9.82, 7.572, 19.471], [6.05, 2.591, 19.358], [4.629, 7.683, 23.006], [9.874, 1.316, 23.297], [2.831, 6.128, 21.101], [4.816, 6.45, 19.067], [10.089, 2.253, 17.354], [6.317, 6.408, 21.166], [8.126, 10.406, 22.815], [6.684, 3.294, 16.1], [6.376, 5.192, 24.772], [1.474, 9.312, 16.772], [2.328, 1.311, 21.204], [9.837, 8.936, 21.018], [1.125, 10.408, 22.81], [0.978, 10.105, 20.697], [9.88, 8.004, 24.821], [4.912, 10.24, 20.426], [4.63, 9.152, 24.395], [1.124, 2.431, 23.003], [1.082, 4.743, 20.724], [4.912, 8.873, 18.939], [5.871, 0.643, 18.418], [0.581, 0.512, 18.909], [6.378, 6.566, 23.298], [4.627, 2.433, 23.005], [9.876, 6.567, 23.296], [6.377, 10.442, 24.773], [2.878, 10.445, 24.763], [9.885, 0.928, 21.265], [2.875, 2.754, 24.818], [4.377, 7.642, 16.562], [4.624, 5.221, 20.683], [2.981, 9.691, 20.157], [9.877, 2.754, 24.822], [8.166, 6.208, 19.252], [6.75, 7.52, 17.278], [5.489, 4.828, 16.075], [0.109, 1.571, 12.452], [1.175, 8.396, 19.36], [5.156, 0.38, 17.066], [5.811, 8.091, 16.2], [5.444, 1.601, 16.173], [0.394, 5.499, 16.284], [9.87, 0.979, 18.101], [2.373, 6.77, 17.529], [0.168, 3.055, 15.18], [9.965, 7.879, 17.387], [6.304, 7.757, 14.838], [4.666, 4.049, 18.857], [1.374, 5.564, 17.425], [6.467, 1.164, 20.956], [10.498, 9.033, 16.498], [2.815, 2.442, 20.286], [10.108, 8.756, 15.083], [8.575, 6.58, 15.463], [8.598, 0.975, 18.95], [4.087, 1.769, 19.711], [9.68, 10.357, 16.946], [5.892, 9.704, 16.313], [3.7, 0.039, 17.254]]}, "structure_after_r2SCAN": {"cell_angstrom": [10.5, 10.5, 30.0], "elements": "Si Si Si O O O O O Si O O O O O O O O O Si O Si O O O Si O O O O O Si O Si O O Si Si O Si Si Si O O O Si O O O Si O O Si O Si Si O O O O O O O O Si O O O Si Si O Si Si Hf O O Hf Hf O Hf O O O O O O Hf O Hf O Hf Hf O O Hf Hf O O O O Hf O O Hf O O O O Hf Hf Hf O Hf O O O O O Hf O O O O O Hf O Hf Hf O Hf O O O Hf O Hf O O O O O Hf O O O O O O O P P O O P O Ba O O O P O P P O Ba O O O O O", "tags": "1010001100100101101101001010101101011000111101100110110100011001010110001221222122211212222212121222111211211122111121211121212211112222212111211111111111111111111111111", "positions_angstrom": [[4.948, 8.102, 11.26], [5.356, 6.507, 5.794], [5.489, 1.675, 9.146], [4.18, 5.397, 5.633], [1.628, 4.806, 5.562], [1.114, 8.47, 7.728], [4.574, 2.467, 10.229], [4.786, 3.933, 12.381], [8.049, 5.33, 6.006], [6.78, 2.412, 8.459], [8.274, 4.289, 14.557], [6.089, 2.103, 5.942], [2.906, 4.525, 7.857], [2.844, 2.113, 12.334], [0.042, 10.028, 5.93], [8.737, 3.126, 11.482], [5.012, 6.665, 12.038], [6.75, 5.894, 5.201], [2.948, 5.592, 9.07], [5.873, 9.252, 11.912], [1.043, 8.726, 6.136], [5.482, 7.942, 9.728], [2.514, 9.02, 5.577], [9.442, 9.755, 8.262], [0.38, 1.777, 9.408], [4.476, 9.098, 7.48], [3.368, 8.484, 11.116], [7.927, 3.803, 6.514], [1.846, 10.126, 12.351], [8.487, 1.21, 6.711], [9.695, 4.16, 10.672], [1.668, 1.247, 10.229], [0.017, 8.71, 8.886], [10.501, 5.047, 11.8], [3.513, 2.834, 5.92], [1.623, 1.139, 11.86], [9.145, 1.543, 11.583], [0.571, 7.324, 5.476], [4.574, 1.642, 6.294], [4.758, 7.742, 8.314], [4.386, 2.44, 11.851], [9.559, 1.097, 10.085], [6.143, 0.463, 10.008], [5.403, 1.317, 12.407], [0.358, 5.767, 5.915], [0.276, 3.354, 9.754], [0.875, 9.166, 10.163], [5.62, 6.753, 7.377], [9.351, 6.058, 8.44], [1.593, 5.836, 9.942], [8.874, 5.034, 9.601], [4.083, 9.208, 5.9], [4.071, 5.148, 10.148], [1.335, 5.95, 11.544], [9.804, 0.37, 7.134], [9.67, 7.402, 9.26], [4.896, 7.964, 5.175], [0.142, 5.61, 7.535], [4.504, 1.344, 7.898], [7.907, 0.616, 12.051], [2.632, 5.371, 12.328], [0.369, 1.413, 7.838], [4.37, 0.25, 5.476], [4.173, 5.306, 11.767], [9.456, 5.36, 5.179], [1.119, 7.465, 12.056], [3.315, 7.041, 8.481], [1.811, 8.8, 11.437], [6.36, 0.259, 11.617], [8.207, 6.273, 7.326], [3.06, 4.377, 6.234], [7.349, 2.369, 6.923], [6.563, 8.165, 18.919], [9.905, 5.702, 24.219], [6.408, 8.509, 24.274], [8.281, 10.81, 20.13], [1.159, 9.66, 23.843], [9.907, 10.952, 24.22], [8.156, 4.41, 23.848], [1.778, 3.57, 18.89], [1.157, 8.19, 22.452], [1.155, 5.666, 22.261], [2.906, 5.702, 24.214], [9.871, 4.285, 20.173], [10.054, 6.78, 20.577], [2.907, 1.827, 22.744], [7.193, 3.752, 17.314], [8.159, 9.659, 23.847], [6.404, 3.26, 24.275], [6.406, 1.823, 22.75], [1.156, 4.41, 23.842], [8.154, 2.939, 22.461], [8.228, 9.331, 18.67], [2.908, 7.076, 22.744], [8.299, 5.42, 20.213], [4.665, 10.916, 22.262], [6.472, 9.593, 20.426], [2.908, 8.512, 24.27], [4.662, 5.667, 22.263], [4.657, 4.41, 23.845], [3.24, 4.133, 20.662], [6.538, 4.392, 20.166], [2.9, 9.289, 17.7], [8.158, 8.189, 22.458], [0.67, 6.077, 18.248], [2.434, 4.963, 16.622], [8.156, 5.663, 22.264], [4.256, 5.986, 16.88], [9.845, 8.097, 18.92], [6.06, 3.086, 18.774], [4.659, 8.191, 22.456], [9.905, 1.824, 22.747], [2.867, 6.627, 20.526], [4.88, 6.938, 18.503], [10.113, 2.837, 16.893], [6.352, 6.905, 20.618], [8.156, 10.914, 22.265], [6.679, 3.792, 15.486], [6.406, 5.7, 24.221], [1.502, 9.794, 16.198], [2.353, 1.828, 20.649], [9.864, 9.451, 20.464], [1.155, 10.916, 22.26], [0.999, 10.622, 20.156], [9.91, 8.512, 24.27], [4.928, 10.738, 19.92], [4.66, 9.66, 23.845], [1.155, 2.939, 22.453], [1.098, 5.254, 20.185], [4.931, 9.388, 18.406], [5.909, 1.157, 17.802], [0.618, 1.016, 18.349], [6.408, 7.074, 22.748], [4.657, 2.941, 22.455], [9.906, 7.075, 22.746], [6.407, 10.95, 24.223], [2.908, 10.953, 24.213], [9.912, 1.44, 20.704], [2.905, 3.262, 24.268], [4.403, 8.136, 16.008], [4.656, 5.723, 20.133], [2.999, 10.207, 19.602], [9.907, 3.262, 24.272], [8.199, 6.722, 18.698], [6.776, 8.024, 16.746], [5.467, 5.318, 15.49], [0.111, 1.583, 12.399], [1.201, 8.904, 18.803], [5.2, 0.874, 16.465], [5.838, 8.572, 15.665], [5.473, 2.072, 15.531], [0.45, 6.096, 15.723], [9.908, 1.519, 17.563], [2.424, 7.277, 17.022], [0.241, 3.637, 14.745], [9.944, 8.46, 16.827], [6.333, 8.198, 14.314], [4.656, 4.536, 18.294], [1.408, 6.1, 16.886], [6.484, 1.667, 20.378], [10.514, 9.582, 15.929], [2.86, 2.955, 19.741], [10.125, 9.303, 14.512], [8.603, 7.088, 14.954], [8.626, 1.46, 18.384], [4.113, 2.256, 19.152], [9.757, 10.958, 16.337], [5.927, 10.182, 15.722], [3.742, 0.527, 16.647]]}, "run_times": ["melt and quench of 2 cells with the learned potential PET-MAD, 64 runs (169 atoms): 2,009 to 7,471 s each on 4 vCPUs (AMD EPYC, Intel Xeon).", "r²SCAN relaxation, 128 runs (169 atoms): 152 to 1,384 s each on 16 vCPUs (AMD EPYC, Intel Xeon).", "HSE06 single point, 4 runs (169 atoms): 619 to 763 s each on 16 vCPUs (AMD EPYC)."]}